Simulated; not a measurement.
{"formula": "Mo5Cr11", "space_group": "Pm", "property": "Bader charges", "method": {"name": "r²SCAN, with Bader's analysis of the density", "program": "our DFT code", "known_error": "In our tests on over 100 crystals, our DFT code's and VASP's mean charges of an element differed by 0.01 e in the median, and by about 0.3 e at most, in perchlorates, where our DFT code's match a calculation with all the electrons."}, "notes": ["Sites are numbered by element in the order of the structure's list, and are given only where an element's atoms differ by 0.05 e or more.", "A Bader charge is not an oxidation state: in a salt it's usually smaller, and in an alloy it also counts how the atoms share the space.", "Our own script averages the atoms' charges, and gives any maximum of the density on a bond between two like atoms of a non-metal or metalloid to those atoms.", "Electrons between the atoms, as in an electride, count as an atom's unless the density has a maximum there.", "The remaining notes are on the crystal's structure and ground state.", "r²SCAN puts the magnetic metals Cr, Fe and Co too low in energy beside many of their compounds, so one that has been made can seem unstable, most of all where that element is among its competing phases.", "r²SCAN can give a metal moments that are too large, or that the real one lacks, and can choose the wrong order."], "values": {"mean_charges_e": {"Mo": -0.31, "Cr": 0.14}, "charges_of_unlike_sites_e": {"Mo1": -0.31, "Mo2": -0.33, "Mo3": -0.4, "Mo4": -0.27, "Cr1": 0.19, "Cr2": 0.13, "Cr3": 0.13, "Cr4": 0.19, "Cr5": 0.13, "Cr6": 0.16, "Cr7": 0.09, "Cr8": 0.15}, "mean_basin_volumes_Å3": {"Mo": 16.5, "Cr": 12.6}}, "structure": {"cell": {"a": 6.038, "b": 6.052, "c": 6.048, "beta": 90.06}, "sites": [["Mo", "1a", 0, 0, 0], ["Mo", "1a", 0.0009, 0, 0.4974], ["Mo", "1b", 0.4972, 0.5, 0.0006], ["Mo", "2c", 0.7486, 0.2504, 0.7485], ["Cr", "1a", 0.497, 0, 0.0017], ["Cr", "1a", 0.4978, 0, 0.4973], ["Cr", "1b", 0.4961, 0.5, 0.4973], ["Cr", "1b", 1.0007, 0.5, 0.0017], ["Cr", "1b", 1.0009, 0.5, 0.4972], ["Cr", "2c", 0.2492, 0.2505, 0.7484], ["Cr", "2c", 0.2495, 0.2507, 0.2504], ["Cr", "2c", 0.7481, 0.2507, 0.2495]], "relaxed_in": "r²SCAN", "starting_structure": "a calculated one from the Alexandria database"}, "ground_state": {"method": "r²SCAN", "program": "our DFT code", "energy_above_hull_meV_per_atom": 115, "magnetic_order": "ferrimagnetic"}, "run_times": {"this_property": ["Our DFT code, r²SCAN single point with Bader charges (16 atoms, 392 k-points, spin-polarised): 3.4 min on 16 vCPUs (Intel Xeon)."]}}